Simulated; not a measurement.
{"formula": "NaTl2VBr6", "space_group": "R-3", "property": "refractive index and optical absorption", "method": {"name": "r²SCAN+U+rVV10 by independent particles, moved to HSE06's gap, without excitons, local fields, phonons or spin–orbit coupling", "program": "dft", "known_error": "We have no test on magnets, and in our tests on 54 other crystals with direct gaps over 1.2 eV, it missed the refractive index measured below the gap by 3% on average."}, "notes": ["In a magnet one shift for all transitions is crude, and those within an ion's own shell, which colour many such crystals, are missing. If p, d or f levels of Tl form a band edge, spin–orbit coupling mixes them, which can brighten a weak or forbidden transition, though not one that parity forbids.", "HSE06 can hold up moments and open a false gap in a compound that is really a metal, as many with one d electron or a mixed valence are.", "The onsets share the error of HSE06's gap. In our tests on 44 magnetic insulators of 3d metals, HSE06 missed the measured gap, mostly an edge of absorption, by 0.7 eV on average, and was usually too wide.", "Coordinates of k are in the reciprocal axes of the conventional cell.", "The remaining notes are on the crystal's structure and ground state.", "In our tests on five chlorides and bromides, the gap in r²SCAN with a U was up to 1.5 eV too narrow.", "r²SCAN+U+rVV10 can choose the wrong magnetic order, or give one to a crystal that really has none."], "caution": "The crystal's structure or ground state is in some doubt; see the notes after the results.", "structure": {"cell": {"a": 7.659, "c": 17.471}, "sites": [["Na", "3a", 0, 0, 0], ["Tl", "6c", 0, 0, 0.2549], ["V", "3b", 0, 0, 0.5], ["Br", "18f", 0.0283, 0.4441, 0.2494]], "relaxed_in": "r²SCAN+U+rVV10 (U = 1 eV on V)", "starting_structure": "a calculated one from the Alexandria database"}, "values": {"refractive_index_at_long_wavelengths": 2.04, "electronic_permittivity": 4.16, "refractive_index_at_589_nm": 2.13, "birefringence_at_long_wavelengths": 0.008, "birefringence_at_589_nm": 0.002, "abbe_number": null, "onset_of_direct_absorption_at_1_per_μm_eV": 2.61, "onset_above_band_gap_eV": 0.25, "onset_of_direct_absorption_at_10_per_μm_eV": 4.35, "direct_absorption_at_589_nm_per_μm": 0, "efficiency_of_an_ideal_solar_cell_0.5_μm_thick_by_direct_absorption_percent": 9.3}, "ground_state": {"method": "r²SCAN+U+rVV10", "program": "dft", "energy_above_hull_meV_per_atom": 18, "magnetic_order": "ferromagnetic", "kind_of_order_is_decided_in_this_method": false}, "notes_on_the_results": {"notes": ["Every transition is moved up by 1.17 eV, which makes the least direct gap 2.50 eV, as in HSE06. The band gap in HSE06 is 2.36 eV, and without phonons nothing is absorbed between the two.", "The transition across r²SCAN+U+rVV10's least direct gap, at the zone-boundary point k = (0.5, 0, 0.5), is forbidden or nearly so: its Kane energy 2|p|²/m is under 0.01 eV. The first transition at that point whose mean Kane energy is 1 eV or more lies 3.00 eV higher.", "Up to 9 eV, the mean ε₂, smoothed by 0.1 eV, has peaks of 0.85 at 3.3 eV and 6.8 at 6.9 eV.", "The mean index rises by 0.1230 from 656 to 486 nm, for an Abbe number of 9.2, which doesn't count, since the crystal absorbs at or near those wavelengths.", "Sunlight (AM1.5G) offers 8.0 mA/cm² above the band gap of 2.36 eV, of which a film 500 nm thick on a mirror, with no reflection at its front, absorbs 4.9 by direct transitions. With only the radiative loss of a perfect absorber with that gap, a film's efficiency would be 9.3%.", "The remaining notes are on the crystal's structure and ground state.", "The magnetic order is undecided, since the lowest states are too close to rank with confidence. The spins lie 7.3 Å or more apart and hardly couple, so they would be paramagnetic at all but the lowest temperatures.", "The gap depends on the order: in r²SCAN+U+rVV10 and on the same k-points, another state, with opposed spins and no net moment, has a gap that is 0.15 eV wider."]}, "run_times": {"this_property": ["HSE06 single point with band energies (10 atoms, 3×3×3 k-mesh, bands at 3 k-points, spin-polarised): 38 s on 16 vCPUs (Intel Xeon).", "r²SCAN+U+rVV10 single point with independent-particle optics (10 atoms, 162 k-points, 104 bands, k·p interpolation between the k-points, spin-polarised): 55 s on 16 vCPUs (Intel Xeon).", "r²SCAN+U+rVV10 single point with independent-particle optics (10 atoms, 162 k-points, 1 k-point for the optics, 22 empty bands, spin-polarised): 41 s on 16 vCPUs (Intel Xeon).", "Together these used 36 vCPU-minutes."]}}